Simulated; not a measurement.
{"material": "amorphous SiO₂/largely crystalline HfO₂ with an oxide layer of 75% P and 25% Ga", "family": "dipole layers between amorphous silica and largely crystalline hafnia", "design": {"dopant": "P", "codopant": "Ga", "share": 25}, "added_cations_1e14_per_cm2": {"Ga": 1.81, "P": 5.44}, "method": "Learned potentials made this structure. NEP89 quenched the two films, and PET-MAD relaxed them, and then, with every mass set to 25 u, melted the middle of the stack at 5000 K, held it at 3200 K for 4.5 ps, cooled it to 1400 K in 9 ps and then to 100 K, and relaxed it. r²SCAN at 500 eV (PAW, Γ point, dipole correction) then relaxed it for up to 12 steps, towards 0.12 eV/Å. Atoms tagged 0 stayed where the potentials put them, and those tagged 2 moved as one body. The undoped stacks' and crystalline oxides' values were calculated beforehand in the DFT code, with the same PAW files. A threshold shift is the vacuum step of a blank, which is the same stack with a layer of HfO₂, less this stack's. In trials with P alone, no chain of bonds joined the silica to the hafnia in 3 of 16 cells. The shift of such a cell is that of two separate faces with the oxide between them, and not of a bonded gate stack.", "check_against_measurements": "This method missed its check: for six elements, differences between mean shifts were 0.32 V off, where 0.25 was allowed and predicting no change gives 0.44. That supports a large change's direction, and not its size. The other quantities are unchecked. No measured shift was compared for Ga. No measured shift was compared for P.", "limits": "There is no silicon channel, gate metal or fixed charge, and the layer was put at the interface by hand. The potentials have no explicit long-range electrostatics. PET-MAD's energies favour large dipoles more than r²SCAN's do, so it probably exaggerates differences between layers. The slab's free faces can set its gap. The melt's height is fixed by an assumed volume for each oxide, which the added thickness mostly repeats.", "note": "This is one small glass. Its step scatters from glass to glass by 0.6 to 1.2 V, depending on the layer, so only the mean of many is a prediction. A state's shares are as the DFT code divides it among the atoms, and another division would give other shares.", "zero_of_the_shifts": "The blank only adds HfO₂ to HfO₂, which should shift nothing, yet its vacuum step lies 0.26 ± 0.05 V from that of the stack with no layer, for an unknown cause. So the zero of these shifts is unsure by about that much, and those from the blank were mostly more negative than the measured ones.", "threshold_shift_of_all_cells_V": {"mean": -0.287, "standard_error": 0.1, "cells": 124, "mean_from_the_stack_with_no_layer": -0.021}, "r2SCAN": {"vacuum_step_hafnia_less_silica_eV": -2.015, "slab_gap_eV": 3.29, "highest_filled_state_shares": {"O": 0.94, "Si": 0.01, "Hf": 0.0, "P": 0.05, "Ga": 0.0}, "lowest_empty_state_shares": {"O": 0.42, "Si": 0.0, "Hf": 0.57, "P": 0.0, "Ga": 0.0}, "threshold_shift_V": 0.739, "largest_force_left_eV_per_angstrom": 0.06, "dopants": {"Ga": {"effective_coordination_number": 3.9, "oxygen_bond_angstrom": 1.834, "share_of_its_oxygens_on_Si": 0.38, "share_of_its_oxygens_on_Hf": 0.12}, "P": {"effective_coordination_number": 3.9, "oxygen_bond_angstrom": 1.539, "share_of_its_oxygens_on_Si": 0.23, "share_of_its_oxygens_on_Hf": 0.41}}, "Si_O_Si_bridges": 43, "oxygens_on_one_Si": 10, "O_O_bonds": 0}, "structure_from_the_learned_potentials": {"cell_angstrom": [10.5, 10.5, 30.0], "elements": "O O O O O O Si O Si Si Si O O O O O Si Si Si O O O O O O Si Si Si O O O Si O O O O Si O O O O Si O O O O Si Si O O Si Si O O Si O O O O O Si Si Si Si O O O Si O O O Si O O Hf O O Hf Hf Hf O O O Hf O O O O Hf O O O Hf O O Hf O O O O Hf O Hf O O Hf O O O O O O Hf Hf Hf O Hf Hf O O O Hf Hf O Hf O O O Hf O Hf O O O O O O O O Hf Hf O O Hf O O P P O O Ga Ga O O P P O O O O P O P O O O O O O O", "tags": "01000110010010111010110110011101111010000110111101110000110000011010101022221112112112212212212122211122122221112211111112221112121121212122221111111111111111111111111111", "positions_angstrom": [[2.609, 7.785, 8.253], [6.023, 5.472, 11.701], [5.663, 5.964, 8.47], [4.306, 8.141, 6.304], [8.296, 1.01, 6.141], [7.838, 7.259, 12.123], [8.132, 0.434, 11.271], [8.242, 5.737, 7.464], [5.286, 4.387, 8.403], [9.151, 3.226, 11.477], [10.488, 8.053, 6.418], [6.395, 3.799, 7.394], [4.531, 3.202, 12.096], [2.153, 3.563, 5.684], [5.264, 3.828, 9.876], [1.206, 9.65, 9.549], [4.772, 4.558, 11.254], [8.825, 5.439, 5.978], [1.286, 8.104, 9.08], [3.838, 4.085, 7.741], [4.488, 1.102, 10.267], [3.338, 6.121, 15.02], [0.274, 1.742, 5.974], [8.088, 2.018, 11.728], [8.258, 8.075, 14.439], [6.728, 1.001, 6.471], [0.624, 3.317, 6.219], [6.776, 8.242, 15.061], [7.733, 6.487, 9.79], [9.62, 0.278, 10.645], [6.477, 1.127, 8.099], [5.626, 0.36, 9.299], [3.489, 5.551, 11.118], [6.868, 0.02, 10.324], [6.961, 1.237, 17.258], [6.797, 8.0, 7.488], [0.599, 3.307, 9.332], [1.538, 8.068, 5.9], [9.853, 0.628, 8.169], [2.889, 5.972, 6.229], [6.051, 10.086, 6.047], [1.871, 5.712, 11.033], [1.158, 1.791, 9.558], [4.785, 4.361, 5.324], [4.582, 0.724, 12.904], [1.395, 4.377, 10.234], [4.047, 1.678, 11.781], [0.239, 0.443, 9.503], [9.567, 6.902, 5.68], [9.582, 3.26, 9.916], [8.615, 8.41, 12.9], [7.526, 5.931, 11.309], [9.976, 4.324, 5.649], [4.895, 9.647, 8.369], [7.15, 6.618, 8.282], [6.222, 2.207, 5.487], [4.427, 5.816, 17.306], [1.361, 7.01, 10.214], [7.487, 4.775, 5.215], [0.604, 3.731, 7.773], [3.409, 4.463, 6.207], [5.507, 8.925, 7.05], [6.265, 3.812, 5.774], [4.491, 6.729, 15.942], [2.175, 4.138, 13.063], [0.049, 7.833, 8.07], [2.201, 8.229, 12.938], [2.859, 7.511, 6.669], [8.507, 4.685, 11.757], [9.984, 9.557, 6.069], [8.125, 9.901, 12.515], [9.77, 0.587, 6.562], [8.858, 3.578, 22.771], [1.866, 8.829, 22.778], [7.109, 10.243, 23.256], [3.609, 1.183, 24.785], [10.363, 4.794, 21.226], [3.778, 9.751, 17.447], [1.693, 4.384, 20.472], [5.36, 2.33, 24.359], [5.588, 4.817, 19.144], [5.118, 2.31, 19.075], [3.614, 8.874, 24.736], [9.729, 2.842, 17.837], [0.835, 2.117, 16.797], [1.862, 6.107, 22.968], [7.112, 6.434, 24.78], [8.584, 7.148, 20.441], [7.11, 4.993, 23.254], [1.861, 3.579, 22.773], [8.596, 4.331, 18.84], [5.364, 3.576, 22.772], [3.61, 10.242, 23.259], [0.384, 3.121, 19.514], [8.86, 8.827, 22.774], [4.426, 3.715, 17.609], [0.112, 6.433, 24.782], [5.359, 0.856, 22.97], [7.111, 1.184, 24.78], [7.081, 9.932, 20.972], [7.408, 6.017, 19.355], [8.848, 1.665, 19.138], [8.86, 2.33, 24.356], [3.612, 3.625, 24.73], [1.837, 6.339, 20.067], [1.863, 7.578, 24.36], [1.861, 0.857, 22.97], [0.11, 1.185, 24.783], [3.613, 6.432, 24.781], [2.894, 4.323, 18.778], [8.231, 9.467, 18.686], [3.735, 4.633, 21.107], [0.111, 10.244, 23.259], [3.611, 4.993, 23.254], [8.96, 8.999, 20.634], [3.326, 8.307, 19.029], [5.532, 3.536, 20.682], [3.878, 6.253, 19.434], [5.818, 7.268, 19.587], [0.23, 9.717, 21.179], [5.277, 10.082, 18.905], [5.362, 7.579, 24.356], [1.861, 2.33, 24.358], [0.11, 8.875, 24.734], [5.08, 8.876, 20.614], [3.432, 9.961, 21.118], [7.238, 4.759, 21.087], [8.861, 0.854, 22.968], [2.011, 8.421, 20.684], [5.359, 8.827, 22.771], [6.8, 0.91, 19.216], [9.817, 8.787, 16.874], [5.362, 6.105, 22.966], [7.088, 2.222, 20.794], [7.108, 8.876, 24.731], [0.437, 8.464, 19.08], [7.111, 3.627, 24.732], [8.229, 7.056, 17.749], [0.108, 3.626, 24.729], [0.111, 4.994, 23.255], [8.862, 7.579, 24.359], [8.862, 6.106, 22.968], [6.064, 3.422, 16.445], [8.936, 3.372, 20.635], [1.686, 9.567, 17.187], [1.383, 2.232, 14.414], [0.751, 8.432, 17.578], [1.524, 2.841, 12.9], [2.337, 1.805, 12.058], [6.015, 6.823, 15.338], [5.241, 0.444, 14.538], [1.615, 6.096, 15.529], [1.202, 7.053, 17.131], [4.296, 0.537, 16.105], [7.05, 2.28, 16.121], [8.369, 8.536, 17.466], [3.782, 7.371, 21.215], [10.201, 8.309, 12.574], [7.262, 8.968, 16.516], [0.941, 6.083, 12.345], [1.608, 2.985, 15.802], [0.029, 2.858, 12.392], [0.953, 7.486, 13.087], [4.204, 8.241, 16.408], [5.879, 9.272, 14.305], [8.49, 2.836, 16.194], [0.927, 4.374, 15.845], [6.72, 1.628, 14.795], [0.496, 7.067, 14.514], [3.08, 3.1, 16.157]]}, "structure_after_r2SCAN": {"cell_angstrom": [10.5, 10.5, 30.0], "elements": "O O O O O O Si O Si Si Si O O O O O Si Si Si O O O O O O Si Si Si O O O Si O O O O Si O O O O Si O O O O Si Si O O Si Si O O Si O O O O O Si Si Si Si O O O Si O O O Si O O Hf O O Hf Hf Hf O O O Hf O O O O Hf O O O Hf O O Hf O O O O Hf O Hf O O Hf O O O O O O Hf Hf Hf O Hf Hf O O O Hf Hf O Hf O O O Hf O Hf O O O O O O O O Hf Hf O O Hf O O P P O O Ga Ga O O P P O O O O P O P O O O O O O O", "tags": "01000110010010111010110110011101111010000110111101110000110000011010101022221112112112212212212122211122122221112211111112221112121121212122221111111111111111111111111111", "positions_angstrom": [[2.609, 7.785, 8.253], [6.026, 5.382, 11.709], [5.663, 5.964, 8.47], [4.306, 8.141, 6.304], [8.296, 1.01, 6.141], [7.855, 7.143, 12.155], [8.143, 0.343, 11.269], [8.242, 5.737, 7.464], [5.286, 4.387, 8.403], [9.14, 3.129, 11.463], [10.488, 8.053, 6.418], [6.395, 3.799, 7.394], [4.54, 3.109, 12.106], [2.153, 3.563, 5.684], [5.265, 3.784, 9.862], [1.212, 9.631, 9.55], [4.772, 4.466, 11.261], [8.825, 5.439, 5.978], [1.287, 8.086, 9.083], [3.838, 4.085, 7.741], [4.532, 1.028, 10.322], [3.38, 5.897, 15.05], [0.274, 1.742, 5.974], [8.079, 1.923, 11.733], [8.228, 7.966, 14.463], [6.728, 1.001, 6.471], [0.624, 3.317, 6.219], [6.752, 7.984, 15.117], [7.725, 6.445, 9.798], [9.633, 0.213, 10.646], [6.477, 1.127, 8.099], [5.649, 0.329, 9.3], [3.481, 5.454, 11.128], [6.901, -0.059, 10.295], [6.869, 0.789, 17.364], [6.797, 8.0, 7.488], [0.581, 3.277, 9.324], [1.538, 8.068, 5.9], [9.853, 0.628, 8.169], [2.889, 5.972, 6.229], [6.051, 10.086, 6.047], [1.872, 5.678, 11.029], [1.164, 1.769, 9.554], [4.785, 4.361, 5.324], [4.531, 0.625, 12.993], [1.339, 4.353, 10.254], [4.056, 1.576, 11.83], [0.242, 0.42, 9.497], [9.567, 6.902, 5.68], [9.56, 3.174, 9.899], [8.604, 8.31, 12.929], [7.526, 5.843, 11.303], [9.976, 4.324, 5.649], [4.895, 9.647, 8.369], [7.15, 6.618, 8.282], [6.222, 2.207, 5.487], [4.465, 5.397, 17.339], [1.375, 6.984, 10.217], [7.487, 4.775, 5.215], [0.604, 3.731, 7.773], [3.409, 4.463, 6.207], [5.507, 8.925, 7.05], [6.265, 3.812, 5.774], [4.548, 6.385, 16.02], [2.133, 4.021, 13.1], [0.049, 7.833, 8.07], [2.2, 8.243, 12.996], [2.859, 7.511, 6.669], [8.512, 4.596, 11.741], [9.984, 9.557, 6.069], [8.118, 9.793, 12.505], [9.77, 0.587, 6.562], [8.817, 3.024, 22.911], [1.824, 8.274, 22.918], [7.067, 9.688, 23.396], [3.567, 0.628, 24.925], [10.334, 4.267, 21.364], [3.735, 9.372, 17.574], [1.665, 3.926, 20.563], [5.319, 1.775, 24.499], [5.53, 4.377, 19.265], [5.057, 1.882, 19.174], [3.572, 8.32, 24.876], [9.706, 2.428, 17.949], [0.818, 1.925, 16.792], [1.82, 5.553, 23.108], [7.07, 5.879, 24.92], [8.544, 6.648, 20.572], [7.068, 4.438, 23.395], [1.819, 3.025, 22.914], [8.584, 3.896, 18.954], [5.322, 3.022, 22.912], [3.568, 9.687, 23.4], [0.363, 2.642, 19.622], [8.818, 8.272, 22.914], [4.394, 3.317, 17.681], [0.07, 5.879, 24.923], [5.317, 0.301, 23.111], [7.069, 0.63, 24.921], [7.042, 9.428, 21.125], [7.364, 5.55, 19.466], [8.803, 1.229, 19.222], [8.818, 1.776, 24.496], [3.57, 3.07, 24.87], [1.793, 5.882, 20.208], [1.821, 7.024, 24.5], [1.819, 0.302, 23.11], [0.068, 0.63, 24.923], [3.571, 5.877, 24.921], [2.863, 3.942, 18.856], [8.182, 9.011, 18.828], [3.673, 4.095, 21.242], [0.069, 9.689, 23.399], [3.569, 4.438, 23.394], [8.907, 8.494, 20.77], [3.275, 7.867, 19.144], [5.474, 3.069, 20.79], [3.83, 5.835, 19.508], [5.786, 6.821, 19.696], [0.18, 9.205, 21.324], [5.22, 9.647, 19.053], [5.32, 7.025, 24.496], [1.819, 1.775, 24.498], [0.068, 8.32, 24.874], [5.056, 8.403, 20.744], [3.395, 9.462, 21.266], [7.2, 4.271, 21.202], [8.819, 0.299, 23.108], [1.968, 7.947, 20.806], [5.317, 8.273, 22.912], [6.754, 0.461, 19.315], [9.777, 8.364, 17.005], [5.32, 5.55, 23.106], [7.036, 1.747, 20.896], [7.066, 8.321, 24.871], [0.396, 8.0, 19.195], [7.069, 3.072, 24.872], [8.163, 6.629, 17.866], [0.066, 3.072, 24.87], [0.069, 4.44, 23.396], [8.82, 7.025, 24.499], [8.82, 5.552, 23.108], [6.074, 3.026, 16.6], [8.898, 2.888, 20.748], [1.637, 9.185, 17.344], [1.368, 2.048, 14.39], [0.717, 8.023, 17.695], [1.507, 2.719, 12.898], [2.339, 1.709, 12.048], [6.056, 6.522, 15.382], [5.109, 0.152, 14.62], [1.644, 5.881, 15.502], [1.2, 6.675, 17.197], [4.197, 0.183, 16.231], [7.007, 1.851, 16.248], [8.325, 8.107, 17.584], [3.76, 6.882, 21.312], [10.2, 8.222, 12.653], [7.249, 8.584, 16.626], [1.01, 6.06, 12.379], [1.592, 2.781, 15.787], [0.022, 2.735, 12.368], [0.986, 7.447, 13.144], [4.28, 7.865, 16.602], [5.778, 8.989, 14.423], [8.463, 2.348, 16.326], [0.947, 4.175, 15.797], [6.646, 1.252, 14.911], [0.573, 6.987, 14.572], [3.068, 2.844, 16.158]]}, "run_times": ["melt and quench of 2 cells with the learned potential PET-MAD, 64 runs (170 atoms): 2,056 to 5,456 s each on 4 vCPUs (AMD EPYC, Intel Xeon).", "r²SCAN relaxation, 127 runs (170 atoms): 117 to 1,226 s each on 16 vCPUs (AMD EPYC, Intel Xeon).", "HSE06 single point, 4 runs (170 atoms): 515 to 1,251 s each on 16 vCPUs (AMD EPYC, Intel Xeon)."]}